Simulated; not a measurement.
{"formula": "Ag5Al3", "space_group": "P-1", "property": "orbital make-up of the electronic states", "method": {"name": "r²SCAN, with Löwdin's projections of the states", "program": "our DFT code", "known_error": "In our tests on 61 crystals, our DFT code and VASP agreed within 0.05 eV on a centre and 1 point on a share nine times in ten, but another choice of orbitals often changes a share by 10 to 60% of itself, and typically moves a centre by 0.1 eV, or by 0.3 for an early metal's d and 0.7 for a metal's p."}, "notes": ["Our DFT code projects the states on free atoms' orbitals, made orthogonal by Löwdin's method, and our own script averages over energy, so counts and shares are approximate.", "A shell's centre is the mean energy of the middle 80% of its filled states, over all its element's atoms, and its marks are the means around their 10% and 90% points. Its count includes its share of the bonds, so a formally empty shell has one too.", "Energies are from the Fermi level, and states are counted down to −12 eV, or −17 for Al 3p. A shell may have gaps between its marks, so its centre is a mean and needn't be a level. Weight in a distant band can pull a mark far out, and the centre too.", "Densities of states are of both spins, and are converged to about 5%, except beside narrow peaks and in dips. Those at the Fermi level are averaged over about 0.1 eV, so beside a steep edge they take in its tail."], "caution": "Some of these results are doubtful; see the notes after them.", "structure": {"cell": {"a": 4.982, "b": 5.027, "c": 5.656, "alpha": 71.13, "beta": 88.77, "gamma": 79.46}, "sites": [["Ag", "1a", 0, 0, 0], ["Ag", "2i", 0.2516, 0.5172, 0.8556], ["Ag", "2i", 0.4881, 0.9824, 0.2616], ["Al", "1b", 0, 0, 0.5], ["Al", "2i", 0.2434, 0.5002, 0.363]], "relaxed_in": "r²SCAN", "starting_structure": "a calculated one from the Alexandria database"}, "values": {"filled_shells": {"Ag 4d": {"electrons_per_atom": 9.8, "centre_eV": -5.56, "lower_mark_eV": -6.8, "upper_mark_eV": -4.2}, "Al 3p": {"electrons_per_atom": 2.5, "centre_eV": -3.98, "lower_mark_eV": -7.8, "upper_mark_eV": -0.7}}, "states_at_the_fermi_level_per_eV_per_atom": 0.25, "mean_states_per_eV_per_atom_in_ranges_from_the_fermi_level": {"−1.5 to 0 eV": 0.28, "−0.3 to 0 eV": 0.27, "0 to 0.3 eV": 0.24, "0 to 1.5 eV": 0.28}, "shares_at_the_fermi_level_percent": {"Al 3p": 49, "Ag 4d": 11, "the rest": 40}, "states_at_the_fermi_level_per_eV_per_atom_of_its_element": {"Ag 4d": 0.045, "Al 3p": 0.33}}, "ground_state": {"method": "r²SCAN", "program": "our DFT code", "energy_above_hull_meV_per_atom": 22, "magnetic_order": "none"}, "notes_on_the_results": {"notes": ["Within 1.5 eV of the Fermi level the density of states, per eV and atom and averaged over about 0.1 eV, is highest (0.34) at +1.10 eV. Within 1.5 eV of the Fermi level it is lowest (0.22) at +0.45 eV.", "The rest of the states lies in shells that aren't named, such as most elements' outer s, or in no orbital, as between the atoms. At the Fermi level it is so large that the named shells are a poor description. Most metals' empty p shells aren't projected on, so their neighbours' counts and shares take in part of that weight."]}, "run_times": {"this_property": ["Our DFT code, r²SCAN single point with density of states (8 atoms, 392 k-points, 2,352-point k-mesh for the density of states): 57 s on 16 vCPUs (Intel Xeon)."]}}